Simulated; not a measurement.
{"material": "amorphous Pr₀.₆Ga₀.₄O₁.₅ on Si", "family": "amorphous insulators on silicon, germanium and other cubic channels", "design": {"channel": "Si", "host": "Pr", "guest": "Ga", "share": 0.4, "nitrogen": 0}, "what": "one cell of amorphous Pr₀.₆Ga₀.₄O₁.₅", "formula": "Ga16Pr24O60", "method": "Quenched from the melt with the learned potential PET-MAD, which also gave the vibrations, and relaxed with its cell in r²SCAN (our DFT code). The gap with vibrations is from one snapshot, so its difference from the gap at rest is noisy. A gap is at Γ. It passes over one filled level for every 20 anions, and up to as many empty ones that are spread over fewer than ten atoms. The optical permittivity is from r²SCAN in VASP.", "check_against_measurements": {"summary": "This method failed its check, against internal photoemission from one group on 12 channels and photoemission from seven groups on silicon. Between channels, a change in the insulator's conduction edge over the channel's valence edge was 0.68 eV off (root mean square), where 0.5 was allowed and predicting no change gives 0.70. A change of insulator was 0.69 eV off for electrons, against 0.64, and 0.87 for holes, against 0.92. Without silica, both were about twice as far off as predicting no change. Against internal photoemission, the conduction edges of insulators other than silica lay 0.5 eV too low on silicon, on average, and 0.5 eV too high on germanium. Barriers for holes were 0.7 eV too high on average, and Al₂O₃'s and HfO₂'s on silicon 0.9 to 2.3 eV too high. Nine of the alloy channels weren't compared, SiGe among them. The channel's gap, which the barrier for electrons subtracts, is unchecked, as are the density, the permittivity and the bonds.", "properties": {}}, "known_limit": "Where our DFT code holds a lanthanide's 4f shell in the core, it uses pslibrary's PAW files with an added f projector. That projector was set by agreement with VASP, so a repeat in VASP isn't wholly independent.", "caveats": ["The learned potential treated Pr as La. DFT has Pr with its 4f shell in the core, so the edges leave out any 4f levels.", "By our own rule, a cell is partly crystallised if its cations' strongest Bragg peak is over half a perfect crystal's. Glassy ones have 0.15 to 0.4 of it, and some lie between.", "The hybrid's gaps of these glasses can miss those of real films by about 2 eV either way. Silica's is 9.9 eV against a measured 8.9 (Afanas'ev and Stesmans, 2000)."], "quench_ps": 14.7, "partly_crystallised": false, "density_g_cm3": 6.024, "optical_permittivity_zz": 3.895, "gap_ev": {"r2scan": 3.412, "hse06": 4.426, "dielectric_dependent_pbe0": 5.22, "dielectric_dependent_pbe0_with_vibrations": 4.982}, "cations": {"Ga": {"anions_around": 4.188, "median_bond_angstrom": 1.867}, "Pr": {"anions_around": 7.0, "median_bond_angstrom": 2.462}}, "largest_force_left_ev_angstrom": 0.034, "structure_from_learned_potential": {"lattice_angstrom": [[11.558, 0.0, 0.0], [0.0, 11.558, 0.0], [0.0, 0.0, 11.558]], "sites_fractional": [["Ga", 0.7385, 0.7868, 0.3112], ["O", 0.8783, 0.479, 0.2875], ["O", 0.0909, 0.5478, 0.5565], ["Pr", 0.9994, 0.3592, 0.5338], ["Ga", 0.9609, 0.1416, 0.2173], ["Pr", 0.6821, 0.5375, 0.5014], ["Pr", 0.618, 0.0001, 0.889], ["Pr", 0.4943, 0.5892, 0.2595], ["O", 0.0158, 0.8506, 0.0346], ["O", 0.6756, 0.3507, 0.3913], ["O", 0.2716, 0.7606, 0.5557], ["Pr", 0.9752, 0.711, 0.5166], ["O", 0.6531, 0.1989, 0.0085], ["Pr", 0.3891, 0.1432, 0.0746], ["O", 0.7046, 0.8499, 0.753], ["Pr", 0.4387, 0.403, 0.7533], ["Pr", 0.8558, 0.2019, 0.9789], ["O", 0.8182, 0.0326, 0.6272], ["Ga", 0.1676, 0.8543, 0.6417], ["Pr", 0.7678, 0.599, 0.0936], ["O", 0.3519, 0.4491, 0.2827], ["O", 0.3121, 0.984, 0.2182], ["Pr", 0.6687, 0.0776, 0.2349], ["O", 0.4965, 0.517, 0.4517], ["Pr", 0.2562, 0.5657, 0.4405], ["Ga", 0.1256, 0.3009, 0.8092], ["O", 0.0369, 0.1777, 0.8445], ["O", 0.8261, 0.2316, 0.201], ["Pr", 0.6983, 0.2095, 0.5996], ["Ga", 0.3526, 0.8852, 0.8643], ["Ga", 0.9286, 0.1096, 0.7279], ["O", 0.7925, 0.9845, 0.0102], ["Pr", 0.4836, 0.6369, 0.9283], ["O", 0.1216, 0.4101, 0.3526], ["Ga", 0.3821, 0.8272, 0.4558], ["Ga", 0.4153, 0.6831, 0.652], ["O", 0.3954, 0.9847, 0.473], ["Ga", 0.3561, 0.0699, 0.3424], ["O", 0.6161, 0.43, 0.8784], ["O", 0.5396, 0.0125, 0.0869], ["Ga", 0.6011, 0.3473, 0.0145], ["O", 0.0391, 0.186, 0.3454], ["O", 0.6127, 0.883, 0.2928], ["O", 0.4991, 0.8382, 0.9301], ["O", 0.8081, 0.2136, 0.7822], ["Pr", 0.1178, 0.0116, 0.9353], ["Pr", 0.8254, 0.4619, 0.7908], ["O", 0.3971, 0.0499, 0.8732], ["O", 0.234, 0.2498, 0.162], ["O", 0.338, 0.6465, 0.1025], ["O", 0.3342, 0.5418, 0.634], ["O", 0.3312, 0.5104, 0.8821], ["Pr", 0.4612, 0.8499, 0.1442], ["O", 0.4428, 0.3343, 0.032], ["O", 0.0654, 0.748, 0.7094], ["Pr", 0.6529, 0.9229, 0.5555], ["Ga", 0.0134, 0.4846, 0.99], ["O", 0.3468, 0.7389, 0.7869], ["O", 0.5854, 0.672, 0.0996], ["O", 0.87, 0.4179, 0.9958], ["O", 0.7077, 0.0871, 0.4357], ["O", 0.078, 0.5505, 0.1222], ["O", 0.4948, 0.2754, 0.5994], ["O", 0.8061, 0.3955, 0.5971], ["O", 0.6575, 0.4257, 0.1506], ["O", 0.5548, 0.6085, 0.715], ["Pr", 0.1644, 0.5748, 0.7599], ["O", 0.7428, 0.6477, 0.8929], ["Ga", 0.7644, 0.3668, 0.2608], ["Ga", 0.178, 0.2626, 0.3073], ["O", 0.0849, 0.6579, 0.3338], ["Ga", 0.0304, 0.5192, 0.2732], ["O", 0.016, 0.1128, 0.0766], ["Ga", 0.8879, 0.9102, 0.1133], ["O", 0.4803, 0.1556, 0.275], ["O", 0.9914, 0.6012, 0.885], ["O", 0.5663, 0.0579, 0.6852], ["Pr", 0.4666, 0.3193, 0.3995], ["O", 0.6888, 0.6348, 0.3266], ["O", 0.9984, 0.1743, 0.5959], ["Pr", 0.9098, 0.7914, 0.843], ["O", 0.5034, 0.7704, 0.5479], ["O", 0.8293, 0.775, 0.1789], ["O", 0.8177, 0.828, 0.4454], ["O", 0.8899, 0.9993, 0.2504], ["Pr", 0.1765, 0.7547, 0.1472], ["O", 0.9731, 0.9709, 0.8047], ["O", 0.3581, 0.7414, 0.3247], ["Ga", 0.6854, 0.6951, 0.7489], ["O", 0.2829, 0.199, 0.4122], ["O", 0.1308, 0.389, 0.9449], ["Pr", 0.3715, 0.1056, 0.669], ["O", 0.8078, 0.6394, 0.6563], ["O", 0.0671, 0.892, 0.5231], ["O", 0.2632, 0.8715, 0.9997], ["Pr", 0.2791, 0.4395, 0.0801], ["O", 0.2396, 0.9513, 0.7429], ["O", 0.0303, 0.4038, 0.7299], ["Pr", 0.9334, 0.026, 0.4628], ["O", 0.2715, 0.2747, 0.7516]]}, "structure_after_r2scan": {"lattice_angstrom": [[11.148, 0.148, 0.071], [0.148, 11.942, -0.06], [0.071, -0.06, 11.301]], "sites_fractional": [["Ga", 0.7345, 0.791, 0.3115], ["O", 0.8706, 0.4855, 0.279], ["O", 0.0777, 0.5439, 0.562], ["Pr", 0.9877, 0.3608, 0.546], ["Ga", 0.9708, 0.1393, 0.2166], ["Pr", 0.6774, 0.5399, 0.5007], ["Pr", 0.6405, 0.0059, 0.8796], ["Pr", 0.487, 0.593, 0.2557], ["O", 0.0321, 0.8479, 0.0372], ["O", 0.6783, 0.3567, 0.3933], ["O", 0.2722, 0.7501, 0.5467], ["Pr", 0.972, 0.7168, 0.517], ["O", 0.6663, 0.2101, 0.029], ["Pr", 0.3985, 0.1478, 0.0726], ["O", 0.7118, 0.853, 0.743], ["Pr", 0.4353, 0.4014, 0.7609], ["Pr", 0.8762, 0.2296, 0.978], ["O", 0.8152, 0.0188, 0.629], ["Ga", 0.167, 0.8507, 0.6401], ["Pr", 0.7653, 0.605, 0.1013], ["O", 0.346, 0.448, 0.2831], ["O", 0.324, 0.0001, 0.2133], ["Pr", 0.6772, 0.0853, 0.2304], ["O", 0.4846, 0.5237, 0.4531], ["Pr", 0.2519, 0.5586, 0.444], ["Ga", 0.1226, 0.2976, 0.8172], ["O", 0.0414, 0.1692, 0.8363], ["O", 0.8367, 0.2381, 0.202], ["Pr", 0.7043, 0.2045, 0.6093], ["Ga", 0.3588, 0.8806, 0.8566], ["Ga", 0.9265, 0.0912, 0.7323], ["O", 0.8072, 0.9458, 0.9878], ["Pr", 0.4743, 0.6408, 0.9259], ["O", 0.1118, 0.4022, 0.3631], ["Ga", 0.3827, 0.8267, 0.4486], ["Ga", 0.4142, 0.677, 0.6426], ["O", 0.3986, 0.9801, 0.4739], ["Ga", 0.3669, 0.0746, 0.3458], ["O", 0.6182, 0.4365, 0.879], ["O", 0.5574, 0.018, 0.0753], ["Ga", 0.6029, 0.3515, 0.0149], ["O", 0.0462, 0.1739, 0.351], ["O", 0.6135, 0.896, 0.2933], ["O", 0.5112, 0.8408, 0.9106], ["O", 0.7897, 0.1671, 0.8053], ["Pr", 0.1328, 0.0051, 0.9359], ["Pr", 0.8135, 0.4886, 0.7948], ["O", 0.3621, 0.0509, 0.8891], ["O", 0.2401, 0.2506, 0.17], ["O", 0.3413, 0.624, 0.0993], ["O", 0.3327, 0.5374, 0.636], ["O", 0.3114, 0.5104, 0.885], ["Pr", 0.4689, 0.8628, 0.1314], ["O", 0.4399, 0.3287, 0.0017], ["O", 0.0633, 0.749, 0.7079], ["Pr", 0.6453, 0.9301, 0.5479], ["Ga", 0.0116, 0.4858, 0.9916], ["O", 0.3431, 0.7321, 0.7835], ["O", 0.58, 0.6852, 0.0992], ["O", 0.8586, 0.4311, 0.9983], ["O", 0.7108, 0.0931, 0.437], ["O", 0.0819, 0.5464, 0.1251], ["O", 0.4969, 0.2778, 0.6033], ["O", 0.7912, 0.3968, 0.6111], ["O", 0.6449, 0.4365, 0.1535], ["O", 0.5587, 0.6078, 0.7101], ["Pr", 0.1574, 0.5783, 0.7562], ["O", 0.7348, 0.6582, 0.8909], ["Ga", 0.7629, 0.3703, 0.2556], ["Ga", 0.1806, 0.2599, 0.3182], ["O", 0.0838, 0.6506, 0.3372], ["Ga", 0.0293, 0.5153, 0.2784], ["O", 0.0202, 0.1135, 0.069], ["Ga", 0.8955, 0.9026, 0.1151], ["O", 0.4893, 0.164, 0.2785], ["O", 0.9873, 0.6059, 0.8952], ["O", 0.5602, 0.0622, 0.6889], ["Pr", 0.4694, 0.325, 0.4035], ["O", 0.6855, 0.6443, 0.3254], ["O", 0.9627, 0.1792, 0.5966], ["Pr", 0.9082, 0.8005, 0.8538], ["O", 0.5085, 0.7678, 0.5419], ["O", 0.839, 0.7725, 0.1819], ["O", 0.8159, 0.8352, 0.4447], ["O", 0.8909, 0.0034, 0.2432], ["Pr", 0.1803, 0.7391, 0.1484], ["O", 0.9984, 0.9605, 0.7918], ["O", 0.3568, 0.7524, 0.3075], ["Ga", 0.6805, 0.7073, 0.7423], ["O", 0.2906, 0.1992, 0.4267], ["O", 0.1089, 0.3619, 0.9689], ["Pr", 0.3634, 0.1101, 0.6684], ["O", 0.8053, 0.642, 0.6451], ["O", 0.0707, 0.8904, 0.5161], ["O", 0.2773, 0.8525, 0.0022], ["Pr", 0.2765, 0.4306, 0.0805], ["O", 0.2555, 0.9429, 0.7305], ["O", 0.0235, 0.4044, 0.7463], ["Pr", 0.9316, 0.0239, 0.4603], ["O", 0.2716, 0.2768, 0.7514]]}, "run_times": ["r²SCAN and HSE06 on the channel's crystal in our DFT code (8 atoms): 26 s on 16 vCPUs (Intel Xeon).", "melt, quench and vibrations of the glass with PET-MAD, 6 runs (100 atoms): 980 to 1,874 s each on 4 vCPUs (AMD EPYC, Intel Xeon).", "r²SCAN relaxation of the glass in our DFT code, 6 runs (100 atoms): 246 to 1,194 s each on 16 vCPUs (Intel Xeon).", "levels of the glass in our DFT code, once with HSE06 and twice with dielectric-dependent PBE0, 6 runs (100 atoms): 304 to 681 s each on 16 vCPUs (AMD EPYC, Intel Xeon).", "melt and quench of the insulator on the channel with PET-MAD, 10 runs (219 atoms): 520 to 1,505 s each on 16 vCPUs (AMD EPYC, Intel Xeon).", "r²SCAN relaxation of the stack in our DFT code, 10 runs (219 atoms): 236 to 519 s each on 16 vCPUs (Intel Xeon)."]}